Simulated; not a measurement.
{"material": "amorphous Ge₄₂Se₃₀S₂₈", "family": "infrared chalcogenide glasses", "design": {"base": "Ge", "second": "Se", "second_percent": 30, "third": "S", "third_percent": 28, "fourth": null, "fourth_percent": 0}, "nominal_atomic_percent": {"Ge": 42.0, "S": 28.0, "Se": 30.0}, "method": "One cell of this glass, which learned potentials quenched from the melt and DFT then relaxed. One cell's values scatter about the glass's. The melts were cooled under a load, which was chosen to bring six trial glasses near their measured densities. So fast a quench leaves more disorder than a real glass has, and the composition may really crystallise or unmix. VASP then calculated the cells in r²SCAN+rVV10 at one k-point, without spin. A cell counts as relaxed if no force is over 0.15 eV/Å. A learned potential proposes how the ions follow a strain or a field, and directions in which it slides are pinned. That can leave one cell's modulus a fifth too high. The moduli are Voigt's averages, an upper bound. Neighbours are counted within 0.4 Å of the sum of their covalent radii but not across four-membered rings, and their means are over the atoms. The mean bond length averages each kind of bond's median. The formation energy is from the elements' crystals and molecules, whose runs had their own cutoff and k-meshes, with no correction. The electrons' responses are plain r²SCAN's. The spectrum is of independent electrons on a finer mesh, with the empty bands raised by HSE06's shift. Tauc's line is fitted where α is 100,000 to 400,000 per cm. The index is at 1550 nm, from that spectrum alone. The index leaves out the defects' absorption, below the Tauc gap or under 0.25 eV in r²SCAN. A nearly gapless cell's index can be a fifth from the others'.", "check_against_measurements": {"summary": "Against measurements on chalcogenide films and glasses, this method's mean error, and its root-mean-square error in a change, were: density 3% low and 4% (32 cases, and 1 with no value); Young's modulus 14% low and 20% (32 cases); index 7% high and 11% (18 cases); dielectric constant κ 4% high and 24% (8 cases, and 2 with no value); Tauc gap 22% low and 29% (27 cases). Over amorphous materials of all sorts, they were 1% high and 2% for 50 bond lengths, and 1% high and 13% for 53 coordination numbers. Between like materials the Tauc gap did no better than predicting no change. There were too few cases to judge dielectric constant κ. No formation energy or thermal conductivity was compared.", "properties": {"density": {"bar": "met", "least_change_taken_as_resolved": "10%"}, "Young's modulus": {"bar": "missed, with an error in a change of 20%, against a bar of 13% and 44% for predicting no change", "least_change_taken_as_resolved": "22%"}, "refractive index": {"bar": "missed, with an error in a change of 11%, against a bar of 3.5% and 22% for predicting no change", "least_change_taken_as_resolved": "13%"}, "mean bond length": {"bar": "missed, with an error in a change of 2.7% among films, against a bar of 2% and 22% for predicting no change", "least_change_taken_as_resolved": "4%"}, "mean coordination number": {"bar": "missed, with an error in a change of 13% (15% among films), against a bar of 10% and 69% for predicting no change", "least_change_taken_as_resolved": "17%"}}, "failed": {"Tauc gap, between like materials": "an error in a change of 29%, against a bar of 9% and 24% for predicting no change"}}, "atoms_in_the_cell": {"Ge": 42, "S": 28, "Se": 30}, "density_g_per_cm3": 3.906, "youngs_modulus_gpa": 23.349, "mean_coordination": 2.84, "mean_bond_length_angstrom": 2.353, "formation_energy_ev_per_atom": -0.202, "bulk_modulus_gpa": 16.738, "shear_modulus_gpa": 9.211, "failures": [], "structure_from_the_learned_potential": {"cubic_cell_side_angstrom": 13.849, "positions_angstrom": {"Ge": [[6.277, 12.704, 11.1], [1.779, 9.056, 3.388], [7.085, 12.484, 8.63], [1.977, 8.453, 6.842], [10.497, 10.672, 0.547], [10.844, 7.267, 13.045], [9.821, 3.43, 5.002], [13.523, 9.876, 12.392], [13.74, 8.211, 10.379], [4.551, 5.72, 8.291], [9.605, 13.587, 5.919], [2.182, 12.269, 12.847], [7.202, 5.097, 2.604], [10.982, 6.951, 6.406], [4.198, 3.213, 0.822], [4.322, 11.34, 3.987], [8.255, 10.788, 5.703], [4.284, 0.023, 7.026], [5.072, 9.998, 13.37], [7.3, 4.542, 10.125], [9.54, 1.748, 1.916], [13.549, 4.282, 10.785], [13.652, 1.299, 12.833], [4.122, 11.409, 6.511], [7.798, 6.445, 7.327], [0.701, 0.058, 7.07], [7.45, 2.61, 13.297], [13.47, 8.542, 5.891], [8.651, 10.425, 11.261], [0.917, 0.283, 2.001], [2.688, 5.822, 11.422], [12.907, 0.713, 4.02], [0.396, 4.098, 6.808], [2.233, 3.229, 8.45], [2.587, 2.992, 3.93], [10.119, 6.657, 9.742], [7.627, 12.664, 0.718], [13.599, 12.582, 10.366], [6.087, 9.038, 1.672], [3.274, 0.783, 4.925], [8.49, 8.342, 1.659], [3.122, 7.126, 0.761]], "S": [[9.505, 13.411, 1.838], [6.297, 0.585, 7.695], [9.683, 1.784, 6.633], [2.515, 10.445, 7.736], [1.648, 13.042, 5.243], [11.309, 8.235, 10.808], [0.308, 6.412, 11.825], [1.837, 11.769, 10.7], [4.451, 3.812, 3.051], [0.829, 10.99, 0.159], [12.096, 11.464, 11.529], [2.933, 10.648, 2.375], [2.041, 4.627, 5.298], [7.839, 12.869, 4.816], [5.611, 6.04, 10.266], [8.511, 7.925, 8.836], [13.434, 1.824, 6.254], [4.901, 7.197, 2.125], [8.957, 6.812, 5.474], [13.193, 0.895, 10.675], [8.977, 8.891, 13.244], [2.788, 5.1, 13.767], [6.256, 10.274, 3.542], [4.304, 12.09, 13.572], [7.887, 4.313, 7.982], [2.031, 3.516, 10.738], [4.427, 3.527, 7.96], [9.633, 2.693, 13.733]], "Se": [[7.903, 2.742, 3.376], [11.428, 2.581, 3.179], [9.168, 5.301, 11.422], [11.568, 12.72, 4.901], [6.835, 2.387, 10.978], [13.194, 3.562, 13.101], [11.409, 5.442, 8.195], [6.36, 4.592, 0.236], [6.182, 10.528, 7.386], [8.588, 12.743, 12.15], [13.747, 10.176, 4.23], [6.138, 10.096, 11.196], [5.637, 6.874, 6.547], [12.675, 6.535, 4.832], [1.117, 7.314, 1.96], [13.091, 12.329, 8.055], [11.564, 9.139, 7.151], [4.676, 13.61, 3.327], [2.482, 0.662, 8.637], [12.617, 0.134, 0.712], [1.019, 2.786, 2.209], [3.294, 8.09, 4.94], [6.266, 0.878, 0.461], [12.315, 8.908, 0.436], [9.795, 9.882, 2.82], [9.393, 12.13, 7.87], [2.34, 6.667, 8.477], [2.15, 0.768, 13.217], [9.366, 6.172, 1.796], [3.304, 8.547, 12.718]]}}, "structure_relaxed_by_dft": {"cubic_cell_side_angstrom": 13.9, "positions_angstrom": {"Ge": [[6.17, 12.597, 11.074], [1.868, 9.125, 3.37], [7.22, 12.643, 8.699], [2.008, 8.538, 6.877], [10.362, 10.635, 0.541], [10.768, 7.271, 13.203], [9.78, 3.461, 4.885], [13.552, 9.901, 12.487], [13.748, 8.231, 10.485], [4.545, 5.843, 8.364], [9.643, 13.63, 6.038], [2.247, 12.237, 12.854], [7.33, 5.127, 2.58], [11.061, 7.066, 6.479], [4.211, 3.31, 0.806], [4.479, 11.327, 4.192], [8.174, 10.794, 5.3], [4.365, 0.058, 7.064], [5.071, 9.701, 13.058], [7.3, 4.635, 10.169], [9.569, 1.727, 1.842], [13.557, 4.259, 10.829], [13.708, 1.233, 12.857], [4.245, 11.495, 6.662], [7.839, 6.509, 7.37], [0.763, 0.03, 7.043], [7.414, 2.645, 13.316], [13.571, 8.678, 5.947], [8.553, 10.26, 11.271], [0.924, 0.18, 1.965], [2.645, 5.839, 11.486], [12.913, 0.68, 3.993], [0.389, 4.023, 6.835], [2.217, 3.222, 8.529], [2.676, 2.966, 3.917], [10.163, 6.723, 9.809], [7.461, 12.729, 0.862], [13.662, 12.575, 10.369], [6.18, 9.363, 1.641], [3.416, 0.771, 4.908], [8.46, 8.214, 1.93], [3.127, 7.236, 0.653]], "S": [[9.475, 13.452, 1.806], [6.32, 0.695, 7.798], [9.716, 1.866, 6.536], [2.657, 10.464, 7.859], [1.735, 13.11, 5.206], [11.336, 8.256, 10.932], [0.273, 6.386, 11.885], [1.842, 11.76, 10.708], [4.42, 4.016, 3.017], [0.872, 11.006, 0.169], [12.149, 11.498, 11.563], [3.138, 10.73, 2.482], [2.04, 4.547, 5.332], [7.855, 13.041, 4.877], [5.667, 6.195, 10.311], [8.601, 8.012, 8.851], [13.453, 1.791, 6.304], [4.922, 7.39, 1.936], [9.036, 6.863, 5.52], [13.242, 0.837, 10.688], [8.897, 8.861, 13.406], [2.755, 5.145, 13.811], [6.255, 9.947, 4.101], [4.361, 11.907, 13.412], [7.937, 4.374, 8.038], [1.943, 3.436, 10.779], [4.42, 3.635, 8.098], [9.617, 2.646, 13.684]], "Se": [[7.874, 2.704, 3.251], [11.445, 2.592, 3.102], [9.172, 5.356, 11.483], [11.583, 12.774, 4.921], [6.767, 2.486, 11.009], [13.265, 3.496, 13.158], [11.49, 5.535, 8.259], [6.412, 4.675, 0.219], [6.384, 10.722, 7.399], [8.379, 12.544, 12.313], [13.887, 10.259, 4.23], [6.064, 10.039, 10.811], [5.672, 6.953, 6.597], [12.788, 6.638, 4.931], [1.143, 7.434, 1.915], [13.231, 12.312, 8.033], [11.632, 9.272, 7.18], [4.821, 13.562, 3.329], [2.498, 0.672, 8.637], [12.642, 0.093, 0.683], [1.094, 2.684, 2.211], [3.255, 8.043, 4.964], [6.165, 0.888, 0.322], [12.288, 8.958, 0.456], [9.875, 9.873, 2.891], [9.561, 12.596, 8.214], [2.32, 6.788, 8.537], [2.152, 0.686, 13.278], [9.576, 6.093, 1.867], [2.99, 8.498, 12.53]]}}, "run_times": ["melt and quench on a learned NEP in LAMMPS, and an anneal on PET-MAD-S 1.6, 6 runs (100 atoms): 798 to 844 s each on 4 vCPUs (Intel Xeon).", "r²SCAN+rVV10 relaxation in VASP, 6 runs (100 atoms): 293 to 1,747 s each on 16 vCPUs (AMD EPYC, Intel Xeon).", "r²SCAN response to a field in VASP, 4 runs (100 atoms): 1,141 to 2,170 s each on 16 vCPUs (AMD EPYC, Intel Xeon).", "r²SCAN+rVV10 force constants in VASP, 4 runs (100 atoms): 438 to 582 s each on 16 vCPUs (AMD EPYC, Intel Xeon).", "r²SCAN+rVV10 elastic constants in VASP, 6 runs (100 atoms): 579 to 1,193 s each on 16 vCPUs (AMD EPYC, Intel Xeon).", "HSE06 levels in VASP, 4 runs (100 atoms): 145 to 200 s each on 16 vCPUs (AMD EPYC).", "r²SCAN optical spectrum in VASP, 4 runs (100 atoms): 390 to 943 s each on 16 vCPUs (AMD EPYC, Intel Xeon)."]}